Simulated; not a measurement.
{"step": "Ta(CH3)3Cl2* → Ta(CH3)3Cl* + Cl*", "covered_by": "C2H5*, 7 in the cell, or 5.0 a nm²", "face": "Al₃Ta(110)", "about": "Part of a network of reactions for the thermal atomic layer deposition of Al3Ta on itself. The slab was cut from the crystal at rev-vdW-DF2's lattice (a = 3.846, c = 8.550 Å), and is 8.1 Å thick, with its lowest 57% of atoms held and Al outermost. In rev-vdW-DF2 it had the lowest surface energy of 23 endings of 9 low-index faces that aren't polar, each in its smallest cell, at chemical potentials midway between those of the film's equilibria with its two neighbouring solids. In rev-vdW-DF2's tests of this slab with Cl, CO and an adatom, a finer k-mesh than the energies' moved an energy of adsorption by up to 0.01 eV (0.7%), a wider cell (where the site was the same) by 0.01 eV (0.6%), and more held layers by 0.04 eV (2.3%), where the percentages are of those energies' mean size.", "method": "Plane-wave PAW DFT in our DFT code. rev-vdW-DF2 made the structures and vibrations, from starts that learned potentials proposed, and r²SCAN+rVV10, optB88-vdW and RPBE are single points on those structures. optB88-vdW is close kin to rev-vdW-DF2, so their agreement shows little. RPBE has no dispersion, so it binds large fragments too weakly, to the slab and to each other. A star marks what is adsorbed. Energies are electronic, with no zero-point energy unless they say so. PET-MAD ran with D3 dispersion. The slab is Al66Ta18, with its lowest 48 atoms held, in a cell of 1.40 nm² by 30 Å, with a dipole correction. Its k-mesh is 2×2 shifted for structures and 3×3 for energies, which are extrapolated from a Gaussian smearing of 0.2 eV. Each energy had a search for lower electronic states. rev-vdW-DF2's also tested for a magnet, and the other methods have spin only where it found one. In a bond or a structure the slab's atoms are marked (s) and the layer's (l), and z is from the slab's highest atom under the layer alone. Atoms count as bonded within 1.22 times the sum of their covalent radii plus 0.1 Å, and hollows of different stacking aren't told apart. Wavenumbers are with the slab held still, so by the reduced mass the stretch of a bond to one of its atoms is too low, by up to about half where that atom is much the lighter. The layer is held still too, so the stretch of a heavy atom's bond to one of its light atoms can be several times too low. The layer's copies are spectators, and whatever the equation names is added to them. Every structure has that same count, which stay whole on the slab but are arranged anew, and its energy is taken against the layer alone, as its own search arranged it, which needn't be the lowest way. What is added can squeeze the spectators into the rest of a small cell, which can cost more than on a wide face at this coverage. Only a metal atom that is added, bare or in a complex, may bond to spectators, and not if one of its ligands is their like. Any other bond to one counts as another species, and so as another step. Whether such a layer would form, or last at a process's temperature, isn't tested here. Each reactant and product is at its lowest found, in a cell of its own with the whole layer. But Ta(CH3)3Cl2* was sought by landing the free molecule, so a lower form may lie behind a barrier. A path may pass through such a form, and the values still count from the given one.", "the_layer_alone_in_rev-vdW-DF2": {"copies_by_their_bonds": {"C to 1 Al": 7}}, "search": "The learned potential PET-MAD began 18 scans and 40 guesses with the bonds half made, tried tops in 64 further arrangements of the spectators, and refined the lowest. DFT tried 4 of its lowest paths, and a lower one may exist. Moves between sites, of the spectators too, are taken to be faster than the step.", "known_errors": ["Against 15 barriers of small molecules on Ru, Rh, Ir and NiAl, derived from measurements (three are those of functionals that match molecular beams, one of them RPBE), the mean absolute error was 0.41 eV (46% of the mean size) in rev-vdW-DF2, 0.50 (55%) in r²SCAN+rVV10, 0.35 (39%) in optB88-vdW and 0.16 (18%) in RPBE. On average rev-vdW-DF2 put the 7 from the gas 0.56 eV (77%) too low, the 5 splittings on the surface 0.29 eV (31%) too low and the 3 recombinations 0.28 eV (22%) too high. In rev-vdW-DF2, 29 differences between them of over 0.2 eV (0.87 on average) were 58% off, and 86% had the right sign. So rev-vdW-DF2 missed our pass mark (0.2 eV and 25%, with differences under 50% off and 85% right in sign). RPBE met it. Trends between faces are barely tested. No measured case had a halogen, a precursor or a large ligand, or was on Mo or a silicide.", "In all 26 whole reactions that were checked against tabulated enthalpies (of metal halides, carbonyls and RuO₄), all four methods put the way from the gaseous precursor to the film too far uphill, by a mean 1.6 to 1.9 eV a molecule (47% to 57% of the mean size). Their spread doesn't show this error, and how it's shared among the steps is unknown.", "That check is of clean faces. Among spectators only two values were checked, water's binding among O on Ru and CO's barrier to burning among O on Rh (with 0.44 of a layer, against the measured 0.5), and the mean absolute error was 0.18 eV (20% of the mean size) in rev-vdW-DF2, 0.33 (37%) in r²SCAN+rVV10, 0.18 (21%) in optB88-vdW and 0.27 (30%) in RPBE. These are too few for a pass.", "A lower arrangement may exist. A fragment that is no step's reactant has seldom had such a start.", "Of 161 random states and tops on covered faces, a search twice as long from another seed found one lower by over 0.1 eV for 29 (18%), by 1.12 eV at most, and only a higher one for 25. It found one for 1 of the 2 that had none.", "In 14 random cases with no spin in the narrower cells, VASP's r²SCAN+rVV10 gave the saddles' heights over their two ends within 0.008 eV of this program's on average (1.0% of their mean size), and 0.04 eV at worst."], "outcome": "The top is a saddle that was converged on DFT's forces, with a negative curvature along its mode. DFT relaxations from its two sides gave the structures before and after it. Those could stop at 0.05 eV/Å, so either may be a shelf and no true minimum.", "top_above_the_reactants_eV": {"covered": {"rev-vdW-DF2": 1.15, "r²SCAN+rVV10": 1.08, "optB88-vdW": 1.18, "RPBE": 1.75, "range": "0.67 eV, 52% of their mean size (0.10 eV without RPBE)"}, "clean": {"rev-vdW-DF2": 0.26, "r²SCAN+rVV10": 0.36, "optB88-vdW": 0.23, "RPBE": 0.6}}, "top_above_the_free_molecule_eV": {"covered": {"rev-vdW-DF2": 0.72, "r²SCAN+rVV10": 0.61, "optB88-vdW": 0.57, "RPBE": 2.01, "range": "1.44 eV, 147% of their mean size (0.15 eV without RPBE)", "signs": "agree"}, "clean": {"rev-vdW-DF2": -0.31, "r²SCAN+rVV10": -0.21, "optB88-vdW": -0.43, "RPBE": 0.79}}, "rise_of_the_top_from_the_clean_face_eV": {"rev-vdW-DF2": 1.03, "r²SCAN+rVV10": 0.82, "optB88-vdW": 1.01, "RPBE": 1.21, "range": "0.39 eV, 38% of their mean size (0.21 eV without RPBE)", "signs": "agree"}, "rates": {"about": "By transition-state theory, at kT/h over the highest in free energy of the top and the two sides, with no tunnelling, diffusion or count of equivalent paths. Where two fragments meet, a constant is per site, and is to be multiplied by both coverages. The adsorbate's atoms vibrate harmonically on a rigid slab, with imaginary modes and those under 50 cm⁻¹ raised to that, which understates the entropy of what is loosely bound. They leave out the layer's own vibrations and the entropy of its arrangements. The products apart have no energy here, so no rise to them is counted.", "°C": [200, 300, 400], "forward": {"rev-vdW-DF2_zero_point_change_to_the_top_eV": -0.1, "rev-vdW-DF2_prefactor_over_the_top_at_300_°C_per_s": "1.6e+13", "log10_rate_constant_per_s": {"rev-vdW-DF2": [1.9, 4.0, 5.4], "r²SCAN+rVV10": [2.6, 4.6, 5.9], "optB88-vdW": [1.6, 3.7, 5.2], "RPBE": [-4.4, -1.3, 0.9], "range": [7.0, 5.9, 5.0], "range_without_RPBE": [1.0, 0.9, 0.7]}}, "from_the_gas": {"about": "Of an ideal gas that is trapped at every collision, and then either leaves or takes this step, on 15 sites a nm². It assumes a free way to where the path begins, which may be a ready hole in the layer, so the real chance may be orders of magnitude lower.", "collisions_per_site_and_s_at_10_Pa": [4700.0, 4300.0, 3900.0], "log10_chance_per_collision_if_the_way_in_is_free": {"rev-vdW-DF2": [-11.3, -9.9, -8.8], "r²SCAN+rVV10": [-10.1, -8.9, -8.0], "optB88-vdW": [-9.7, -8.6, -7.7], "RPBE": [-25.0, -21.1, -18.4], "range": [15.3, 12.5, 10.7], "range_without_RPBE": [1.6, 1.3, 1.1]}}}, "in_rev-vdW-DF2": {"apart": {"Ta(CH3)3Cl2*": "it lies clear of the slab"}, "along_the_path": {"before": {"eV_against_the_top_on_the_structures_mesh": -0.85, "parting_Ta1–Cl15_Å": 2.35, "bonded": "it lies clear of the slab"}, "top": {"eV_against_the_top_on_the_structures_mesh": 0.0, "parting_Ta1–Cl15_Å": 3.57, "bonded": "Cl to 2 Al"}, "after": {"eV_against_the_top_on_the_structures_mesh": -0.01, "parting_Ta1–Cl15_Å": 4.01, "bonded": "Cl to 2 Al"}}, "at_the_top": {"bonds_to_the_slab_Å": {"Cl15–Al(s)": [2.48, 2.64]}, "own_bonds_Å": {"Ta1–C2": 2.11, "Ta1–C6": 2.1, "Ta1–C10": 2.1, "Ta1–Cl14": 2.27}, "bader_charge_e": -0.42, "bader_charges_e": {"Ta1": 2.11, "C2": -0.5, "C6": -0.5, "C10": -0.5, "Cl14": -0.54, "Cl15": -0.83}, "work_function_eV": {"the_layer_alone": 4.51, "with_it": 3.79}, "moment_of_the_cell_μB": 0.49, "wavenumbers_cm-1": "39i 22i 25 30 47 53 74 84 89 97 105 117 136 159 163 175 187 380 421 422 468 496 526 539 556 557 604 1144 1147 1158 1333 1337 1343 1347 1351 1354 2889 2896 2898 2962 2969 2970 2983 2989 2995", "to_the_nearest_spectators_Å": ["H8–H(l) 2.10", "H4–H(l) 2.12", "H11–H(l) 2.33"], "structure_Å": "Ta1 0.00 0.00 5.42; C2 -1.58 1.25 4.80; H3 -2.54 0.73 4.67; H4 -1.29 1.69 3.83; H5 -1.72 2.08 5.52; C6 0.07 -1.97 4.69; H7 0.51 -2.67 5.42; H8 0.73 -1.94 3.80; H9 -0.90 -2.37 4.35; C10 1.85 0.95 5.11; H11 2.05 1.13 4.04; H12 1.89 1.92 5.64; H13 2.67 0.31 5.51; Cl14 -0.33 -0.24 7.65; Cl15 0.16 0.15 1.86; Al(s) -1.29 -0.13 -0.33; Al(s) 1.39 -0.13 -0.27; H(l) 1.01 -2.99 2.01; H(l) -1.70 2.74 2.03; H(l) 2.71 2.66 2.42"}}, "notes": ["Ta(CH3)3Cl2* is bound differently on the clean face (Cl to 1 Al), so the two faces' values are of unlike states.", "The two faces' tops are bound in unlike ways, so their difference includes a change of path.", "In RPBE the reactant lies above the free molecule at this structure, so barriers and rates from that state mean little there."], "run_times": ["a search for a fragment's layers with the learned potential PET-MAD (210 atoms): 9,324 s on 16 vCPUs (AMD EPYC).", "anneals by molecular dynamics, and relaxations with a learned potential, and not DFT (133 atoms): 137 s on one shared H100.", "relaxations with a learned potential, and not DFT (133 atoms): 3 s on one shared H100.", "rev-vdW-DF2 relaxation of a slab in our DFT code, 5 runs (133 atoms): 172 to 712 s each on 16 vCPUs (AMD EPYC, Intel Xeon).", "rev-vdW-DF2 single point on a slab in our DFT code, with a search for lower electronic states, 3 runs (133 atoms): 73 to 488 s each on 16 vCPUs (AMD EPYC, Intel Xeon).", "a search for a fragment's poses with the learned potential PET-MAD (99 atoms): 643 s on 16 vCPUs (AMD EPYC).", "a search for a step's saddles with the learned potential PET-MAD, 2 runs (99 to 148 atoms): 2,083 to 2,642 s each on 16 vCPUs (AMD EPYC).", "a search for a fragment's poses among spectators with the learned potential PET-MAD (148 atoms): 1,528 s on 16 vCPUs (Intel Xeon).", "rev-vdW-DF2 search for a saddle and its ends in our DFT code, with the learned potential PET-MAD choosing the steps (148 atoms): 7,789 s on 16 vCPUs (Intel Xeon).", "r²SCAN+rVV10 single point on a slab in our DFT code, with a search for lower electronic states (133 atoms): 376 s on 16 vCPUs (Intel Xeon).", "optB88-vdW single point on a slab in our DFT code, with a search for lower electronic states (133 atoms): 72 s on 16 vCPUs (AMD EPYC).", "RPBE single point on a slab in our DFT code, with a search for lower electronic states (133 atoms): 68 s on 16 vCPUs (Intel Xeon).", "rev-vdW-DF2 single point on a slab in our DFT code, with a search for lower electronic states (148 atoms): 818 s on 32 vCPUs (Intel Xeon).", "r²SCAN+rVV10 single point on a slab in our DFT code, with a search for lower electronic states (148 atoms): 804 s on 32 vCPUs (Intel Xeon).", "optB88-vdW single point on a slab in our DFT code, with a search for lower electronic states (148 atoms): 337 s on 32 vCPUs (Intel Xeon).", "RPBE single point on a slab in our DFT code, with a search for lower electronic states (148 atoms): 358 s on 32 vCPUs (Intel Xeon).", "rev-vdW-DF2 force constants of an adsorbate by finite differences in our DFT code, 3 runs (148 atoms): 973 to 2,180 s each on 16 vCPUs (AMD EPYC, Intel Xeon)."]}